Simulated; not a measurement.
{"formula": "Hf2NbN3", "space_group": "C2/m", "property": "Bader charges", "method": {"name": "r²SCAN, with Bader's analysis of the density", "program": "our DFT code", "known_error": "In our tests on over 100 crystals, our DFT code's and VASP's mean charges of an element differed by 0.01 e in the median, and by about 0.3 e at most, in perchlorates, where our DFT code's match a calculation with all the electrons."}, "notes": ["A Bader charge is not an oxidation state: in a salt it's usually smaller, and in an alloy it also counts how the atoms share the space.", "Our own script averages the atoms' charges, and gives any maximum of the density on a bond between two like atoms of a non-metal or metalloid to those atoms.", "Electrons between the atoms, as in an electride, count as an atom's unless the density has a maximum there.", "The values leave out spin–orbit coupling."], "structure": {"cell": {"a": 5.524, "b": 9.51, "c": 5.49, "beta": 109.35}, "sites": [["Hf", "2a", 0, 0, 0], ["Hf", "2d", 0, 0.5, 0.5], ["Hf", "4g", 0, 0.3296, 0], ["Nb", "4h", 0, 0.1617, 0.5], ["N", "4i", 0.2609, 0, 0.7617], ["N", "8j", 0.248, 0.3352, 0.755]], "relaxed_in": "r²SCAN", "starting_structure": "a calculated one from the Alexandria database"}, "values": {"mean_charges_e": {"Hf": 2.13, "Nb": 1.59, "N": -1.95}, "mean_basin_volumes_Å3": {"Hf": 10.6, "Nb": 12.3, "N": 11.5}}, "ground_state": {"method": "r²SCAN", "program": "our DFT code", "energy_above_hull_meV_per_atom": 73, "magnetic_order": "none"}, "run_times": {"this_property": ["Our DFT code, r²SCAN single point with Bader charges (12 atoms, 9×9×9 k-mesh): 20 s on 16 vCPUs (AMD EPYC)."]}}